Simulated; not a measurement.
{"formula": "NbPtGa", "space_group": "P6_3/mmc", "property": "orbital make-up of the electronic states", "method": {"name": "r²SCAN, with Löwdin's projections of the states", "program": "our DFT code", "known_error": "In our tests on 61 crystals, our DFT code and VASP agreed within 0.05 eV on a centre and 1 point on a share nine times in ten, but another choice of orbitals often changes a share by 10 to 60% of itself, and typically moves a centre by 0.1 eV, or by 0.3 for an early metal's d and 0.7 for a metal's p."}, "notes": ["Our DFT code projects the states on free atoms' orbitals, made orthogonal by Löwdin's method, and our own script averages over energy, so counts and shares are approximate.", "A shell's centre is the mean energy of the middle 80% of its filled states, over all its element's atoms, and its marks are the means around their 10% and 90% points. Its count includes its share of the bonds, so a formally empty shell has one too.", "Energies are from the Fermi level, and states are counted down to −12 eV, or −17 for Nb 4d, Ga 4s and Ga 4p. A shell may have gaps between its marks, so its centre is a mean and needn't be a level. Weight in a distant band can pull a mark far out, and the centre too.", "Densities of states are of both spins, and are converged to about 5%, except beside narrow peaks and in dips. Those at the Fermi level are averaged over about 0.1 eV, so beside a steep edge they take in its tail.", "The rest of the states lies in shells that aren't named, such as most elements' outer s, or in no orbital, as between the atoms. Most metals' empty p shells aren't projected on, so their neighbours' counts and shares take in part of that weight.", "These states are calculated without spin–orbit coupling, which would split Pt 5d."], "structure": {"cell": {"a": 4.43, "c": 5.569}, "sites": [["Nb", "2a", 0, 0, 0], ["Pt", "2c", "1/3", "2/3", 0.25], ["Ga", "2d", "1/3", "2/3", 0.75]], "relaxed_in": "r²SCAN", "starting_structure": "a calculated one from the Alexandria database"}, "values": {"filled_shells": {"Nb 4d": {"electrons_per_atom": 4.2, "centre_eV": -2.81, "lower_mark_eV": -6.5, "upper_mark_eV": -0.4}, "Pt 5d": {"electrons_per_atom": 8.8, "centre_eV": -4.26, "lower_mark_eV": -5.9, "upper_mark_eV": -2.2}, "Ga 4s": {"electrons_per_atom": 1.1, "centre_eV": -7.7, "lower_mark_eV": -9.6, "upper_mark_eV": -2.5}, "Ga 4p": {"electrons_per_atom": 2.4, "centre_eV": -3.92, "lower_mark_eV": -7.1, "upper_mark_eV": -0.9}}, "states_at_the_fermi_level_per_eV_per_atom": 0.55, "mean_states_per_eV_per_atom_in_ranges_from_the_fermi_level": {"−1.5 to 0 eV": 0.52, "−0.3 to 0 eV": 0.58, "0 to 0.3 eV": 0.65, "0 to 1.5 eV": 0.76}, "shares_at_the_fermi_level_percent": {"Nb 4d": 60, "Pt 5d": 19, "Ga 4p": 13, "Ga 4s": 2, "the rest": 7}, "states_at_the_fermi_level_per_eV_per_atom_of_its_element": {"Nb 4d": 0.99, "Pt 5d": 0.31, "Ga 4s": 0.025, "Ga 4p": 0.21}}, "ground_state": {"method": "r²SCAN", "program": "our DFT code", "energy_above_hull_meV_per_atom": 84, "magnetic_order": "none"}, "notes_on_the_results": {"notes": ["Within 1.5 eV of the Fermi level the density of states, per eV and atom and averaged over about 0.1 eV, is highest (0.93) at +1.15 eV. Within 1.5 eV of the Fermi level it is lowest (0.43) at −0.95 eV.", "The remaining notes are on the crystal's structure and ground state.", "The crystal lies 84 meV per atom above another structure of this formula, one from Alexandria in space group F-43m."]}, "run_times": {"this_property": ["Our DFT code, r²SCAN single point with density of states (6 atoms, 567 k-points, 3,468-point k-mesh for the density of states): 36 s on 4 vCPUs (Intel Xeon)."]}}